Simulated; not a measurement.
{"formula": "Ni3TeO6", "space_group": "R3", "property": "relaxed structure and ground state", "method": {"name": "r²SCAN", "program": "VASP 6.6.1", "in_general": "The crystal is relaxed with density functional theory in VASP, a plane-wave PAW code, using r²SCAN, a meta-GGA functional, with spin. DFT starts from a learned potential's guess (PET-MAD or PET-OMat) where that lies near the starting structure, and from the starting structure too where the guess goes far. A few collinear magnetic orders are tried wherever a moment survives, and the relaxation keeps the starting symmetry unless such an order lowers it. All this is at 0 K, for perfectly ordered crystals, without zero-point energy, spin–orbit coupling, a Hubbard U or long-range dispersion forces. VASP gives the energies, forces and stresses, and our own optimiser moves the atoms and the cell, with the stress corrected for the finite cutoff."}, "structure": {"cell": {"a": 5.097, "c": 13.772}, "sites": [["Ni", "3a", 0, 0, 0], ["Ni", "3a", 0, 0, 0.2017], ["Ni", "3a", 0, 0, 0.4937], ["Te", "3a", 0, 0, 0.6935], ["O", "9b", 0.0298, 0.6883, 0.763], ["O", "9b", 0.0388, 0.3701, 0.2682]], "relaxed_in": "r²SCAN", "starting_structure": "a measured one from the Crystallography Open Database", "before_relaxation": {"space_group": "R3", "cell": {"a": 5.109, "c": 13.767}, "sites": [["Ni", "3a", 0, 0, 0], ["Ni", "3a", 0, 0, 0.2017], ["Ni", "3a", 0, 0, 0.4939], ["Te", "3a", 0, 0, 0.6958], ["O", "9b", 0.032, 0.6917, 0.7659], ["O", "9b", 0.04, 0.3702, 0.2718]]}}, "values": {"volume_Å3_per_atom": 10.33, "density_g_per_cm3": 6.43, "formation_energy_eV_per_atom": -1.198, "cohesive_energy_eV_per_atom": 4.5, "band_gap_eV": 1.67, "least_direct_gap_eV": 1.77, "magnetic_order": "ferrimagnetic", "net_spin_moment_μB_per_formula_unit": 2.0, "largest_atomic_spin_moment_μB": 1.64}, "measured": ["Measured at 292 K: a = 5.109 Å and c = 13.767 Å (Becker and Berger, Acta Crystallographica E, 2006; COD 2211031). The relaxed volume is 0.4% smaller. In the measured cell, the relaxed fractional coordinates put every atom within 0.03 Å of its measured place."], "notes_on_the_results": {"notes": ["Relaxed Ni₃TeO₆: space group R3, 10 atoms in the primitive cell, 10.33 Å³ per atom, 6.43 g/cm³", "Neighbours: Ni1 has 6 O (3 at 2.02 and 3 at 2.08 Å) [NiO₆ octahedron, angles 82 to 102°]. Ni2 has 6 O (3 at 2.02 and 3 at 2.16 Å) [NiO₆ octahedron, angles 80 to 101°]. Ni3 has 6 O (3 at 2.03 and 3 at 2.11 Å) [NiO₆ octahedron, angles 76 to 103°]. Te has 6 O (3 at 1.93 and 3 at 1.97 Å) [TeO₆ octahedron, angles 83 to 97°]. O1 has 1 Te at 1.93 Å and 3 Ni (1 at 2.03, 1 at 2.08 and 1 at 2.16 Å). O2 has 1 Te at 1.97 Å and 3 Ni (2 at 2.02 and 1 at 2.11 Å). The shortest Ni–Ni distance is 2.78 Å.", "Formation energy: −1.198 eV per atom, from ferromagnetic fcc Ni (space group Fm-3m), trigonal Te (space group P3_121) and O₂ molecules.", "Magnetism: undecided, since the lowest states are too close to rank with confidence. One has opposed spins and no net moment, and the results here are for another, which is ferrimagnetic, with a net moment of 2.00 μB per formula unit (μ₀M = 0.226 T). Spins are opposed in all of the Ni1–Ni2 pairs at 2.78 Å and in none of the Ni2–Ni3 pairs at 3.00 Å. The moments within atomic spheres, whose radii are about 0.4 of each atom's shortest bond and so grow with it, are Ni1 −1.60, Ni2 1.64, Ni3 1.62, O2 0.06 μB.", "No state is clearly lower than this one, of those found from 17 collinear starts. On the structure relaxed from parallel spins, rougher runs with fewer k-points give the states these energies in meV per Ni, by the share of pairs that are opposed: none of Ni1–Ni2 at 2.79 Å, none of Ni2–Ni3 at 3.00 Å, all of Ni1–Ni2 at 3.45 Å and all of Ni1–Ni3 at 3.78 Å, −16.4; this order (all of Ni1–Ni2 at 2.79 Å, none of Ni2–Ni3 at 3.00 Å, all of Ni1–Ni2 at 3.45 Å and all of Ni1–Ni3 at 3.78 Å), −15.1; none of Ni1–Ni2 at 2.79 Å, 1/3 of Ni2–Ni3 at 3.00 Å, 1/3 of Ni1–Ni2 at 3.45 Å and 2/3 of Ni1–Ni3 at 3.78 Å, −11.9; parallel, 0. With each relaxed and with the full k-points, this state lies 16.9 meV per Ni below parallel spins. The gap depends on the order: in r²SCAN and on the same k-points, the other state, with opposed spins and no net moment, has a gap that is 0.11 eV wider. The list leaves out further states, from −10.3 up.", "Band gap (r²SCAN): 1.67 eV, from the top of the valence bands at a point near k = (0, 0, 1) in the minority spin to the bottom of the conduction bands at Γ in the other. The least direct gap within one spin is 1.77 eV, at Γ. Here k is in the reciprocal axes of the conventional cell."]}, "run_times": {"this_calculation": ["VASP, r²SCAN single point, 11 runs (light settings): from 88 s (10 atoms, 50 k-points, spin-polarised) to 5.0 min (20 atoms, 25 k-points, spin-polarised) on 4 vCPUs, summing to 32 min.", "VASP, r²SCAN single point, 11 runs (spin-polarised): from 3.2 min (10 atoms, 6×6×6 k-mesh) to 6.6 min (20 atoms, 108 k-points) on 16 vCPUs, summing to 46 min.", "The learned potential PET-OMat, finite-difference Hessian to precondition DFT's relaxation, 3 runs: from 9 s (10 atoms) to 11 s (20 atoms) on 4 vCPUs (AMD EPYC), summing to 31 s.", "VASP, r²SCAN relaxation, 3 runs (spin-polarised): from 2.4 min (10 atoms, 4×4×4 k-mesh, 2 steps) to 9.5 min (20 atoms, 32 k-points, 3 steps) on 16 vCPUs, summing to 15 min.", "VASP, r²SCAN single point with band energies (10 atoms, 6×6×6 k-mesh, bands at 102 k-points, spin-polarised): 7.3 min on 16 vCPUs (AMD EPYC).", "Together these used 20 vCPU-hours."]}}